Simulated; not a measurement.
{"formula": "Ti2MnPtSb2", "space_group": "R3m", "property": "optical response and colour of a metal", "method": {"name": "r²SCAN", "program": "dft", "known_error": "In our tests on 21 metals, its reflectance near 633 nm missed the measured one by 4 percentage points in the median, but by 19 to 28 in copper, TiN and AuAl₂, and in an earlier test by 38 in VN."}, "notes": ["The spectrum is that of independent particles, without local fields or spin–orbit coupling. The free electrons' damping isn't calculated, but taken as 0.1 eV. The transitions between bands are smeared by 0.1 eV, and their lifetimes, which would smooth peaks and dips, are left out.", "A reflectance is a flat surface's at normal incidence, and the colour is that of its mirror reflection in daylight. They and ε are means over polarisations. The film is free-standing and has that mean ε, and the sunlight is AM1.5G. The sphere is far smaller than the wavelength, and a value for a range is a mean over photon energy.", "These are the figures of the magnetic order that is given, and can change much with that order. The plasma energy and colour can be far off if the moments are false.", "The lowest plasmon is taken as the first energy at which ε₁ rises through zero with an ε₂ under 2, or under 5 if that zero is sharp. The strongest peak of energy loss can lie far higher. Over 8 eV ε₁ often grazes zero, so the plasmon can be many eV wide, and another zero could have counted. Its energy hasn't been tested against measurement.", "The remaining notes are on the crystal's structure and ground state.", "r²SCAN can give a metal moments that are too large, or that the real one lacks, and can choose the wrong order."], "caution": "The crystal's structure or ground state is in some doubt; see the notes after the results.", "values": {"unscreened_plasma_energy_of_free_electrons_eV": 1.69, "least_unscreened_plasma_energy_over_polarisations_eV": 1.41, "polarisation_of_plasmon_and_onset": "across c", "lowest_plasmon_eV": 16.2, "interband_onset_eV": null, "reflectance_percent": {"450 nm": 47, "550 nm": 47, "633 nm": 45, "650 nm": 45}, "permittivity_at_633_nm": {"ε1": 17, "ε2": 15}, "interband_ε2": {"0.5 eV": 6.6, "0.75 eV": 7.2, "1 eV": 9.9, "1.25 eV": 11, "1.5 eV": 9.9, "2 eV": 15, "3 eV": 16, "5 eV": 10}, "colour_CIELAB": {"L*": 74, "a*": -2, "b*": 0, "C*": 2}, "sunlight_absorbed_by_an_opaque_piece_percent": 56, "daylight_through_a_10_nm_film_percent": 23, "width_of_hyperbolic_range_eV": 0.0, "absorption_of_a_small_sphere_in_water_um2_per_um3": {"400 to 700 nm": 8.8, "700 to 1350 nm": 2.9}, "mean_interband_ε2_from_800_to_2500_nm": 9.0}, "structure": {"cell": {"a": 4.331, "c": 21.316}, "sites": [["Ti", "3a", 0, 0, 0], ["Ti", "3a", 0, 0, 0.4942], ["Mn", "3a", 0, 0, 0.1206], ["Pt", "3a", 0, 0, 0.624], ["Sb", "3a", 0, 0, 0.2416], ["Sb", "3a", 0, 0, 0.751]], "relaxed_in": "r²SCAN", "starting_structure": "a calculated one, made by putting other elements into a structure from the Materials Project or the Crystallography Open Database and relaxing it with the learned potential PET-OMat"}, "ground_state": {"method": "r²SCAN", "program": "dft", "energy_above_hull_meV_per_atom": 11, "magnetic_order": "ferrimagnetic", "kind_of_order_is_decided_in_this_method": false}, "notes_on_the_results": {"notes": ["The free electrons' plasma energy is 1.69 eV (1.8 across c and 1.4 along c). The plasmon is given for light polarised across c, where the crystal conducts best. That polarisation's ε₁ first rises through zero at 0.54 eV, but with an ε₂ of 8.8 that is too damped to count as a plasmon. The lowest zero that is sharp, or has little loss, is the plasmon at 16.20 eV.", "Up to 8 eV, the mean ε₂ of the transitions between bands has a local peak of 20 at 2.5 eV. For light polarised across c, the ε₂ of the transitions between bands is already over 1 at 0.3 eV, the lowest energy that is looked at, so no onset is given. A clear window, in which it stays under 1 just above the plasmon, is looked for only where the plasmon lies under 5 eV.", "At 633 nm, depending on the polarisation, it reflects 44% across c and 48% along c, a contrast of 4 points.", "The absorption of a small sphere of it in water has no strong, clear peak between 0.5 and 5 eV, but rises to 47 μm² per μm³ by 5 eV. The sphere's plasmon needs ε₁ near −3.5 and a small ε₂.", "From 0.35 eV to 0.54 eV, ε₁ is negative for one polarisation and positive for another, and that is the widest of several such stretches. But to count as hyperbolic it has to be larger in size than ε₂ in both, and no such range is 0.05 eV wide. Within that stretch it comes nearest at 0.42 eV, where ε is −15 + 18i across c and 7.3 + 7.4i along c.", "The remaining notes are on the crystal's structure and ground state.", "The magnetic order is undecided, since the lowest states are too close to rank with confidence."]}, "run_times": {"this_property": ["r²SCAN single point with independent-particle optics (6 atoms, 864 k-points, 54 empty bands, k·p interpolation between the k-points, spin-polarised): 90 min on 4 vCPUs (AMD EPYC)."]}}